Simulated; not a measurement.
{"formula": "LaPdAl3", "space_group": "Pnma", "property": "Bader charges", "method": {"name": "r²SCAN, with Bader's analysis of the density", "program": "our DFT code", "known_error": "In our tests on over 100 crystals, our DFT code's and VASP's mean charges of an element differed by 0.01 e in the median, and by about 0.3 e at most, in perchlorates, where our DFT code's match a calculation with all the electrons."}, "notes": ["Sites are numbered by element in the order of the structure's list, and are given only where an element's atoms differ by 0.05 e or more.", "A Bader charge is not an oxidation state: in a salt it's usually smaller, and in an alloy it also counts how the atoms share the space.", "Our own script averages the atoms' charges, and gives any maximum of the density on a bond between two like atoms of a non-metal or metalloid to those atoms.", "Electrons between the atoms, as in an electride, count as an atom's unless the density has a maximum there."], "structure": {"cell": {"a": 8.466, "b": 4.294, "c": 11.108}, "sites": [["La", "4c", 0.1825, 0.25, 0.0132], ["Pd", "4c", 0.0989, 0.25, 0.3557], ["Al", "4c", 0.0591, 0.25, 0.5871], ["Al", "4c", 0.3588, 0.25, 0.7226], ["Al", "4c", 0.3788, 0.25, 0.2853]], "relaxed_in": "r²SCAN", "starting_structure": "a guess, made by putting other elements into a known structure and scaling its cell"}, "values": {"mean_charges_e": {"La": 1.24, "Pd": -3.36, "Al": 0.71}, "charges_of_unlike_sites_e": {"Al1": 1.0, "Al2": 0.36, "Al3": 0.76}, "mean_basin_volumes_Å3": {"La": 23.7, "Pd": 31.9, "Al": 15.1}}, "ground_state": {"method": "r²SCAN", "program": "our DFT code", "energy_above_hull_meV_per_atom": 47, "magnetic_order": "none"}, "notes_on_the_results": {"notes": ["The remaining notes are on the crystal's structure and ground state.", "The crystal lies 47 meV per atom above another structure of this formula, one from Alexandria in space group I4mm."]}, "run_times": {"this_property": ["Our DFT code, r²SCAN single point with Bader charges (20 atoms, 240 k-points): 25 s on 16 vCPUs (Intel Xeon)."]}}